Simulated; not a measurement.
{"formula": "C5H4Cl2N2O", "space_group": "Pna2_1", "property": "spin–orbit splittings at the band edges", "method": {"name": "r²SCAN with spin–orbit coupling", "program": "dft", "known_error": "In our tests on 11 semiconductors with no atom heavier than tellurium, r²SCAN's split-off energies were typically 5% under the measured ones (in Carrier and Wei, arXiv:cond-mat/0403409), while its gaps are usually too narrow, and its spin splittings have had only one test against measurement (Sakano et al., arXiv:1205.3005)."}, "notes": ["The bands, and so the gap, were made self-consistent with spin–orbit coupling, with no atom moved.", "Coordinates of k are in the reciprocal axes of the conventional cell.", "The remaining notes are on the crystal's structure and ground state.", "In a crystal of molecules, the gap in r²SCAN+rVV10 was typically 35 to 45% narrower than by G₀W₀ in our tests."], "structure": {"cell": {"a": 13.671, "b": 3.749, "c": 12.997}, "sites": [["C", "4a", 0.0564, 0.0697, 0], ["C", "4a", 0.109, 0.1835, 0.2403], ["C", "4a", 0.1587, 0.1407, 0.1469], ["C", "4a", 0.2333, 0.9317, 0.3282], ["C", "4a", 0.249, 0.9683, 0.1561], ["H", "4a", 0.0014, 0.9573, 0.0513], ["H", "4a", 0.0222, 0.2525, 0.9459], ["H", "4a", 0.0945, 0.8577, 0.9588], ["H", "4a", 0.2359, 0.3553, 0.9019], ["O", "4a", 0.1267, 0.2792, 0.0576], ["N", "4a", 0.1453, 0.0836, 0.33], ["N", "4a", 0.2135, 0.364, 0.7449], ["Cl", "4a", 0.005, 0.6218, 0.7396], ["Cl", "4a", 0.1848, 0.3825, 0.5462]], "relaxed_in": "r²SCAN+rVV10", "starting_structure": "a measured one from the Crystallography Open Database"}, "values": {"r²SCAN_gap_without_the_coupling_eV": 3.87, "r²SCAN_gap_with_the_coupling_eV": 3.87, "valence_top_at": "near k = (0, 0.17, 0)", "conduction_bottom_at": "Γ", "valence_spin_splitting_meV": 3, "conduction_spin_splitting_meV": 0, "conduction_spin_splitting_coefficient_α_eV_Å": "under 0.05"}, "ground_state": {"method": "r²SCAN+rVV10", "program": "dft", "energy_above_hull_meV_per_atom": 336, "magnetic_order": "none"}, "notes_on_the_results": {"notes": ["Without the coupling, neither edge is a threefold level that lies clear of the other bands, so no split-off energy is given.", "Spins at the valence edge: the band's two branches lie 2.8 meV apart. The edge is a valley away from the k-points at which time reversal makes them meet, so it has no linear coefficient.", "Spins at the conduction edge: the band's two branches lie within 1 meV of each other. Near Γ they have no splitting that is linear in k, or one with a coefficient under 0.05 eV Å.", "The remaining notes are on the crystal's structure and ground state.", "Another structure of this formula, a measured one (COD 2224353) in space group Cmce, made of separate C₅H₄ON₂Cl₂ molecules whose atoms are bonded differently, lies 11 meV per atom below the crystal."]}, "run_times": {"this_property": ["r²SCAN single point (56 atoms, 20 k-points): 31 s on 4 vCPUs (Intel Xeon Platinum 8488C).", "r²SCAN single point (56 atoms, 56 k-points): 21 s on 16 vCPUs (Intel Xeon).", "r²SCAN single point with band energies, 2 runs (56 atoms, 20 k-points): 27 s (bands at 15 k-points) and 67 s (bands at 65 k-points) on 16 vCPUs (Intel Xeon).", "r²SCAN+SOC single point with band energies (56 atoms, 20 k-points, with a search for the band edges over many further k-points): 2.1 min on 16 vCPUs (AMD EPYC).", "Together these used 66 vCPU-minutes."]}}